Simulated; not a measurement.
{"property": "core-level binding energies and their shifts (XPS)", "molecule": "As(OEt)3", "molecule_name": "triethoxyarsine", "structure_from": "One conformer of a single free molecule, which r²SCAN+rVV10 in our DFT code relaxed from the learned potential OrbMol's. Some such vapours are largely dimers, and some of these compounds may never have been made.", "series": ["Core levels of compounds of As, as free molecules, changing the ligands", "Core levels of the compounds M(OEt)3, as free molecules, changing the central atom M"], "definition": "A binding energy is the energy that takes one electron out of that atom's core shell, with the other electrons relaxed and the nuclei held, as in the main line of an X-ray photoelectron spectrum (XPS). It counts from the vacuum level. A shift is this line less the other, so that a positive one is a higher binding energy. Its initial-state part is the change in the depth of the shell's Kohn–Sham level without a hole, and its final-state part is the rest, which is negative where the hole is better screened. Satellites, multiplets and vibrations are left out.", "method": "Plane-wave PAW DFT in VASP 6.6.1, in r²SCAN, HSE06, RPBE and PBEsol, all on that one structure, with a cutoff of 450 eV, real-space projectors, Gaussian smearing of 0.05 eV and a cube 19 Å wide, with the Coulomb kernel cut off. The PAW files are As_GW, C, O and H. Each energy is the difference of two self-consistent total energies, with and without the hole (ΔSCF). The hole is spherical and has no spin, and the rest of the core is frozen. The runs have no spin. The electron leaves the molecule. With a hole the bands' fillings are held, with few or no empty bands, so VASP's warnings of too few bands and of their order are expected. The energy is minimised until a step gains under 3 meV, or for at most 40 steps (twice, if those still gain over 30), in PBEsol from the ground state's orbitals, and then in each other functional from the last one's. That aims at the state which grows out of the ground state, though where the hole pulls an empty level down, electrons can drift into it. Charges are Bader's, from critic2, and count the hole's own. They're only a rough guide to a shift, since a hole makes its atom's basin swell, and the border between two atoms of one element moves easily.", "scale": "The calculation gives only differences, so each functional is made to match one measured line of each element, which no shift depends on: As 3d5/2 at 41.7 eV from the Fermi level in arsenic (as given by the X-Ray Data Booklet), with HSE06 made to match r²SCAN on AsH3 gas instead; C 1s at 290.84 eV in CH4 gas (as given by Wang and Chong, 2025); O 1s at 539.9 eV in H2O gas (as given by Ozaki et al., 2016). ", "known_errors": "Our lab check was on free molecules. r²SCAN missed 90 measured shifts between two gases or two atoms of one by 0.14 eV on average, or 7% of their mean size (HSE06 by 0.16 eV, RPBE by 0.21 eV and PBEsol by 0.17 eV), and by 0.8 at most, and had the right sign in 86 of the 86 of 0.2 eV or more. That met our own marks. It didn't cover all of this molecule's elements. The scale of As is set in a metallic crystal, and carries over to other materials less well. On such scales r²SCAN's binding energies of gases were off from measurements by -0.1 to +0.1 eV for Sn, -1.2 to -0.3 eV for Ti, -1.1 to -0.3 eV for Cr, +0.3 to +0.4 eV for Fe and +0.2 to +0.9 eV for Co (at most 0.3%), and no other element was tested. A distance between such a line and another element's has that error too, and shifts between like compounds should be surer. On the molecules by which we chose the PAW files, r²SCAN's shifts differed on average from those of all-electron PySCF, whose whole core relaxes, by 0.07 eV for As (3%; 3 molecules; 0.03 eV in the final-state part alone), 0.05 eV for C (1%; 10 molecules; 0.03 eV in the final-state part alone) and 0.03 eV for O (2%; 8 molecules; 0.05 eV in the final-state part alone). A line also depends on its structure: bonds 0.02 Å shorter moved one molecule's Hf 4f by 0.22 eV.", "lines": [{"line": "As 3d5/2", "atom": "As1", "which_is": "As bonded to 3 O", "atoms_like_it_with_itself": 1, "bond_lengths_ang": {"O": [1.76, 1.78, 1.8]}, "binding_energy_eV": {"r²SCAN": 49.51, "HSE06": 49.63, "RPBE": 49.29, "PBEsol": 49.33}, "shifts": [{"from": "free AsH3's As bonded to 3 H", "eV": {"r²SCAN": 0.56, "HSE06": 0.69, "RPBE": 0.37, "PBEsol": 0.43}, "initial-state_part_in_r²SCAN_eV": 1.29, "final-state_part_in_r²SCAN_eV": -0.73}], "in_r²SCAN": {"bader_charge_without_and_with_the_hole_e": [1.69, 1.82]}}, {"line": "C 1s", "atom": "C2", "which_is": "C bonded to 3 H and C", "atoms_like_it_with_itself": 3, "bond_lengths_ang": {"H": [1.09, 1.09, 1.09], "C": [1.51]}, "binding_energy_eV": {"r²SCAN": 290.57, "HSE06": 290.57, "RPBE": 290.52, "PBEsol": 290.59}, "shifts": [{"from": "free CH4's C bonded to 4 H", "eV": {"r²SCAN": -0.27, "HSE06": -0.27, "RPBE": -0.32, "PBEsol": -0.25}, "initial-state_part_in_r²SCAN_eV": 0.33, "final-state_part_in_r²SCAN_eV": -0.6}], "in_r²SCAN": {"bader_charge_without_and_with_the_hole_e": [0.05, -1.15], "range_of_the_like_atoms'_initial-state_shifts_from_this_one_eV": [-0.27, 0.05]}}, {"line": "C 1s", "atom": "C3", "which_is": "C bonded to 2 H, O and C", "atoms_like_it_with_itself": 3, "bond_lengths_ang": {"H": [1.09, 1.1], "O": [1.43], "C": [1.51]}, "binding_energy_eV": {"r²SCAN": 291.98, "HSE06": 292.02, "RPBE": 291.86, "PBEsol": 291.98}, "shifts": [{"from": "free CH4's C bonded to 4 H", "eV": {"r²SCAN": 1.14, "HSE06": 1.18, "RPBE": 1.02, "PBEsol": 1.14}, "initial-state_part_in_r²SCAN_eV": 1.95, "final-state_part_in_r²SCAN_eV": -0.81}], "in_r²SCAN": {"bader_charge_without_and_with_the_hole_e": [0.51, -0.57], "range_of_the_like_atoms'_initial-state_shifts_from_this_one_eV": [-0.21, 0.06]}}, {"line": "O 1s", "atom": "O4", "which_is": "O bonded to C and As", "atoms_like_it_with_itself": 3, "bond_lengths_ang": {"C": [1.43], "As": [1.78]}, "binding_energy_eV": {"r²SCAN": 537.34, "HSE06": 537.32, "RPBE": 537.21, "PBEsol": 537.45}, "shifts": [{"from": "free H2O's O bonded to 2 H", "eV": {"r²SCAN": -2.56, "HSE06": -2.58, "RPBE": -2.69, "PBEsol": -2.45}, "initial-state_part_in_r²SCAN_eV": -0.1, "final-state_part_in_r²SCAN_eV": -2.46}], "in_r²SCAN": {"bader_charge_without_and_with_the_hole_e": [-1.14, -0.67], "range_of_the_like_atoms'_initial-state_shifts_from_this_one_eV": [-0.04, 0.02]}}], "agreement_of_the_functionals": {"shifts_whose_sign_they_agree_on": 4, "shifts_whose_sign_they_disagree_on": 0, "their_mean_span": "0.20 eV, or 18% of the shifts' mean size"}, "structure": {"about": "In Å. The atoms with lines are numbered.", "atoms": ["As1 0.00 0.00 0.00", "C2 -2.22 -2.28 -2.50", "C3 -1.01 -1.48 -2.07", "O4 -1.34 -0.81 -0.85", "C 1.44 3.00 -2.32", "C 1.14 2.27 -1.02", "O 0.20 1.24 -1.29", "H 1.87 2.31 -3.05", "H 0.52 3.41 -2.73", "H 2.14 3.81 -2.14", "H 0.73 2.96 -0.28", "H 2.07 1.85 -0.60", "H -3.08 -1.63 -2.65", "H -2.01 -2.80 -3.44", "H -2.47 -3.02 -1.74", "H -0.75 -0.74 -2.83", "H -0.15 -2.14 -1.92", "C -3.42 0.85 1.15", "C -2.17 1.59 0.72", "O -0.99 0.88 1.16", "H -3.46 -0.13 0.67", "H -3.42 0.71 2.24", "H -4.30 1.42 0.88", "H -2.14 1.71 -0.36", "H -2.12 2.58 1.18"]}, "run_times": ["the ground state of a molecule in VASP, in PBEsol and then RPBE and then r²SCAN and then HSE06 (25 atoms): 459 s on 16 vCPUs (AMD EPYC).", "a core hole of a molecule in VASP, in PBEsol and then RPBE and then r²SCAN and then HSE06, 4 runs (25 atoms): 224 to 350 s each on 16 vCPUs (AMD EPYC, Intel Xeon)."]}